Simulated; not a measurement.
{"formula": "KSr2AcSe4", "space_group": "P2/m", "property": "orbital make-up of the electronic states", "method": {"name": "r²SCAN+rVV10, with Löwdin's projections of the states", "program": "our DFT code", "known_error": "In our tests on 61 crystals, our DFT code and VASP agreed within 0.05 eV on a centre and 1 point on a share nine times in ten, but another choice of orbitals often changes a share by 10 to 60% of itself, and typically moves a centre by 0.1 eV, or by 0.3 for an early metal's d and 0.7 for a metal's p."}, "notes": ["Our DFT code projects the states on free atoms' orbitals, made orthogonal by Löwdin's method, and our own script averages over energy, so counts and shares are approximate.", "A shell's centre is the mean energy of the middle 80% of its filled states, over all its element's atoms, and its marks are the means around their 10% and 90% points. Its count includes its share of the bonds, so a formally empty shell has one too.", "Energies are from the valence-band top, and states are counted down to −12 eV, or −17 for K 3p, Ac 6d and Se 4p. A shell may have gaps between its marks, so its centre is a mean and needn't be a level. Weight in a distant band can pull a mark far out, and the centre too.", "The shares of the highest filled and the lowest empty state are means over any states that are degenerate with them. Those within 0.3 eV can differ, since a flatter band nearby can outweigh that state.", "The rest of the states lies in shells that aren't named, such as most elements' outer s, or in no orbital, as between the atoms. Most metals' empty p shells aren't projected on, so their neighbours' counts and shares take in part of that weight.", "The empty d shell of Sr is projected on for the shares, and not for the counts.", "The d shells of Sr and Ac are wide enough to take in part of the neighbours' states, so their weight in the filled states can be too high.", "The f shell of Ac is empty in the free atom, so its count is mixed in from other states, and its weight in the filled states depends much on the projection.", "These states are calculated without spin–orbit coupling, which would split Se 4p.", "The remaining notes are on the crystal's structure and ground state.", "The gap in r²SCAN+rVV10 is typically 20 to 30% too narrow, by our tests.", "With spin–orbit coupling a gap in r²SCAN+rVV10 is usually too narrow, so it needn't be nearer the real one than the gap without."], "structure": {"cell": {"a": 7.709, "b": 4.484, "c": 7.722, "beta": 108.71}, "sites": [["K", "1a", 0, 0, 0], ["Sr", "1e", 0.5, 0.5, 0], ["Sr", "1g", 0.5, 0, 0.5], ["Ac", "1f", 0, 0.5, 0.5], ["Se", "2m", 0.2511, 0, 0.743], ["Se", "2n", 0.2599, 0.5, 0.2654]], "relaxed_in": "r²SCAN+rVV10", "starting_structure": "a calculated one from the Alexandria database"}, "values": {"filled_shells": {"K 3p": {"electrons_per_atom": 6.0, "centre_eV": -12.57, "lower_mark_eV": -12.7, "upper_mark_eV": -12.1}, "Ac 6d": {"electrons_per_atom": 1.8, "centre_eV": null, "lower_mark_eV": null, "upper_mark_eV": -1.0}, "Ac 5f": {"electrons_per_atom": 0.5, "centre_eV": -2.13, "lower_mark_eV": -10.7, "upper_mark_eV": -0.5}, "Se 4p": {"electrons_per_atom": 5.1, "centre_eV": -1.31, "lower_mark_eV": -2.4, "upper_mark_eV": -0.5}}, "shares_within_0.3_eV_of_the_valence_band_top_percent": {"Se 4p": 91, "Sr 4d": 3, "Ac 6d": 2, "Ac 5f": 2, "the rest": 2}, "shares_within_0.3_eV_of_the_conduction_band_bottom_percent": {"Ac 6d": 57, "Sr 4d": 35, "Se 4p": 3, "Ac 5f": 1, "the rest": 3}, "shares_of_the_highest_filled_state_percent": {"Se 4p": 95, "Ac 5f": 3, "the rest": 2}, "shares_of_the_lowest_empty_state_percent": {"Ac 6d": 56, "Sr 4d": 39, "Se 4p": 2, "the rest": 3}}, "ground_state": {"method": "r²SCAN+rVV10", "program": "our DFT code", "energy_above_hull_meV_per_atom": 38, "magnetic_order": "none"}, "notes_on_the_results": {"notes": ["Part of Ac 6d lies far down, among the s bands, which pull its lower mark down to −11.5 eV, and can pull its centre too, which comes out at −3.07 eV, so neither is given as a value.", "The highest energy at which K 3p holds most of the states is −12.42 eV, and the next band begins 0.40 eV above that."]}, "run_times": {"this_property": ["Our DFT code, r²SCAN+rVV10 single point with density of states, 2 runs (8 atoms, 96 k-points, 832-point k-mesh for the density of states): 44 to 51 s each on 16 vCPUs (Intel Xeon).", "Of these, the runs added for the analysis of the shells (methods run: r²SCAN+rVV10) used 14 vCPU-minutes.", "Of these, the runs added for the analysis of the band edges (methods run: r²SCAN+rVV10) used 12 vCPU-minutes.", "A calculation may also rest on runs that weren't added for it."]}}